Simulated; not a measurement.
{"formula": "Cs2PbPdCl6", "space_group": "Fm-3m", "property": "electric field gradients and quadrupole couplings", "method": {"name": "r²SCAN+rVV10", "program": "dft", "known_error": "In our tests on 74 crystals, none a known magnet or with a U, 83 quadrupole couplings lay typically 10% from the measured ones, but small ones can be far off, and in four salts with nearly degenerate d orbitals Fe's Mössbauer splittings were mostly 1.6 to 3 times too large."}, "notes": ["The gradients are for atoms at rest. Vzz is the tensor's principal value of largest size. A coupling is the size of eQVzz/h, for the isotope's tabulated quadrupole moment Q (Stone, IAEA, INDC(NDS)-0833, 2021).", "Spin–orbit coupling is left out, which can move the gradients at and beside Pb. In our tests it moved some heavy elements' by next to nothing, and Bi's in Bi₂Se₃ by over half.", "We haven't compared a gradient at Pb with measurement, so the known error doesn't cover it.", "The gradients are those of the magnetic state, whose order, uneven filling of the orbitals or slight distortion can give a site a gradient or an asymmetry that the structure's symmetry forbids. Where it makes a site's atoms differ, the largest is given. An NQR line leaves out the hyperfine field of that order, which would split it.", "The remaining notes are on the crystal's structure and ground state.", "Without a U, the gap in r²SCAN+rVV10 of a compound with moments on an open d shell can be several times too narrow.", "r²SCAN+rVV10 can choose the wrong magnetic order, or give one to a crystal that really has none."], "values": {"sites": {"Cs": {"Vzz_1e21_V_per_m2": 0.022, "asymmetry": 0.0, "isotope": "133Cs", "quadrupole_coupling_size_MHz": 0.0018, "highest_NQR_line_MHz": 0.0004}, "Pb": {"Vzz_1e21_V_per_m2": -3.21, "asymmetry": 0.0}, "Pd": {"Vzz_1e21_V_per_m2": null}, "Cl": {"Vzz_1e21_V_per_m2": 14.8, "asymmetry": 0.0, "Vzz_axis": "along ⟨100⟩ (along its bonds to Pb and Pd)", "isotope": "35Cl", "quadrupole_coupling_size_MHz": 29.2, "highest_NQR_line_MHz": 14.6}}}, "structure": {"cell": {"a": 10.586}, "sites": [["Cs", "8c", 0.25, 0.25, 0.25], ["Pb", "4a", 0, 0, 0], ["Pd", "4b", 0.5, 0.5, 0.5], ["Cl", "24e", 0.2636, 0, 0]], "relaxed_in": "r²SCAN+rVV10", "starting_structure": "a calculated one from the Open Quantum Materials Database"}, "ground_state": {"method": "r²SCAN+rVV10", "program": "dft", "energy_above_hull_meV_per_atom": 24, "magnetic_order": "antiferromagnetic"}, "notes_on_the_results": {"notes": ["In 10²¹ V/m², Vzz comes out as +0.08 (asymmetry 0.00) at Pd. That isn't given as a value, since it's what is left of large parts that cancel, on which our codes have disagreed.", "Among the atoms of Cl, Vzz lies along 3 different directions.", "By Löwdin's projections, Cl's p orbital along the axis of Vzz holds 1.66 electrons, and the two across it 1.89 each on average. These counts move charge from anions to cations, so they compare only between sites with like neighbours, and to about 0.03 electron. In our tests such counts followed large changes of a gradient, but not always those of about 10%."]}, "run_times": {"this_property": ["r²SCAN+rVV10 single point with electric field gradients (20 atoms, 64 k-points, spin-polarised): 44 s on 16 vCPUs (Intel Xeon).", "r²SCAN+rVV10 single point (20 atoms, 64 k-points, spin-polarised): 61 s on 16 vCPUs (Intel Xeon).", "Together these used 28 vCPU-minutes."]}}